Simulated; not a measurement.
{"formula": "CsTlCo2Br6", "space_group": "C2/c", "property": "altermagnetism and spin splitting", "method": {"name": "r²SCAN+U+rVV10 (U = 2.3 eV on Co)", "program": "dft", "known_error": "Its classing of a given order agreed with a second analysis for all 137 antiferromagnets in our tests, so it is as sure as the calculated order and structure."}, "notes": ["These values belong to the calculated collinear order, which may well not be the real one, and another order would have others.", "The values leave out spin–orbit coupling.", "The remaining notes are on the crystal's structure and ground state.", "In our tests on five chlorides and bromides, the gap in r²SCAN with a U was up to 1.5 eV too narrow.", "r²SCAN+U+rVV10 can choose the wrong magnetic order, or give one to a crystal that really has none."], "caution": "The crystal's structure or ground state is in some doubt; see the notes after the results.", "structure": {"cell": {"a": 14.599, "b": 12.797, "c": 7.573, "beta": 108.1}, "sites": [["Cs", "4e", 0, 0.2066, 0.25], ["Tl", "4e", 0, 0.6445, 0.25], ["Co", "8f", 0.2164, 0.0779, 0.7496], ["Br", "8f", 0.1139, 0.4469, 0.1582], ["Br", "8f", 0.131, 0.0315, -0.023], ["Br", "8f", 0.1919, 0.2594, 0.6894]], "relaxed_in": "r²SCAN+U+rVV10 (U = 2.3 eV on Co)", "starting_structure": "a calculated one from the Alexandria database"}, "values": {"is_altermagnet": false, "largest_spin_moment_within_a_sphere_μB": 2.59, "best_other_order_less_best_altermagnet_meV_per_magnetic_atom": -0.6}, "ground_state": {"method": "r²SCAN+U+rVV10", "program": "dft", "energy_above_hull_meV_per_atom": 60, "magnetic_order": "antiferromagnetic"}, "notes_on_the_results": {"notes": ["In the calculated order, spins are opposed in all of the Co–Co pairs at 4.28 Å and in all at 5.70 Å. The real crystal's pattern can be another.", "It isn't an altermagnet, since an inversion takes one spin's atoms to the other's, which makes the two spins' bands the same at every k-point. Of the orders that were searched, the best altermagnet lies 0.6 meV per Co higher. That compares the best order of each sort on the structure and k-points of the search's rougher runs, and so leaves out what each gains by relaxing.", "The remaining notes are on the crystal's structure and ground state.", "The crystal's relaxation moved far from the starting structure."]}}